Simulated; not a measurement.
{"formula": "AgMo3O6(PO4)2", "space_group": "P2_1/m", "property": "infrared spectrum", "method": {"name": "r²SCAN+U (U = 2.7 eV on Mo), from the harmonic vibrations at Γ and the Born charges, with those charges from Berry phases, and with the electronic permittivity in HSE06", "program": "dft", "known_error": "In our tests of r²SCAN on 200 measured infrared and Raman lines of 41 crystals, half of the frequencies were within 1.6% and nine in ten within 7%, soft ones worst, but no intensity was compared with a measurement; none of those tests was on a magnet."}, "notes": ["In our tests HSE06's electronic permittivity was 5% below the measured one in MnO, and 7 to 25% below PBEsol+U's in four oxides.", "By symmetry, the optical modes are 37Ag + 23Bg, seen in Raman spectra alone; and 22Au + 35Bu, seen in infrared spectra alone.", "Only a few kinds of bond are examined in naming a mode's motion, so it may also stretch others.", "The lines are at their harmonic, transverse frequencies. Stability away from Γ wasn't calculated. Intensities are areas, averaged over directions and for a mole of the formula as it's written. A relative one has the largest as 100, and is null where symmetry forbids the line. Brackets give the direction of the field that is absorbed. Only the main shares of the kinetic energy are given.", "The remaining notes are on the crystal's structure and ground state.", "The gap in r²SCAN+U may be too narrow, but a U on Mo or W can also open a gap in a crystal that is really a metal.", "r²SCAN+U can choose the wrong magnetic order, or give one to a crystal that really has none.", "A U can give moments to a compound with one d electron that really has none, as it does the metal SrVO₃, and VO₂, whose ions really pair."], "caution": "The crystal's structure or ground state is in some doubt; see the notes after the results.", "values": {"infrared_active_lines": 57, "strongest_line_cm-1": 1012, "its_intensity_km_per_mol": 3129, "total_intensity_km_per_mol": 21842, "highest_polar_longitudinal_frequency_cm-1": 1215, "lines": [{"frequency_cm-1": 39, "symmetry": "Bg", "relative_intensity": null, "raman_active": true, "kinetic_energy": "Ag 54%, O 30%, Mo 15%"}, {"frequency_cm-1": 54, "symmetry": "Au (∥ b)", "relative_intensity": 0, "raman_active": false, "kinetic_energy": "Ag 63%, O 21%"}, {"frequency_cm-1": 54, "symmetry": "Bg", "relative_intensity": null, "raman_active": true, "kinetic_energy": "O 46%, Mo 30%, Ag 19%"}, {"frequency_cm-1": 55, "symmetry": "Ag", "relative_intensity": null, "raman_active": true, "kinetic_energy": "Ag 79%"}, {"frequency_cm-1": 61, "symmetry": "Ag", "relative_intensity": null, "raman_active": true, "kinetic_energy": "Ag 88%"}, {"frequency_cm-1": 64, "symmetry": "Bg", "relative_intensity": null, "raman_active": true, "kinetic_energy": "O 87%"}, {"frequency_cm-1": 69, "symmetry": "Bu (⊥ b)", "relative_intensity": 1, "raman_active": false, "kinetic_energy": "Ag 79%"}, {"frequency_cm-1": 71, "symmetry": "Au (∥ b)", "relative_intensity": 0, "raman_active": false, "kinetic_energy": "O 78%, Mo 21%"}, {"frequency_cm-1": 72, "symmetry": "Bu (⊥ b)", "relative_intensity": 2, "raman_active": false, "kinetic_energy": "Ag 80%"}, {"frequency_cm-1": 87, "symmetry": "Bg", "relative_intensity": null, "raman_active": true, "kinetic_energy": "O 44%, Mo 40%"}, {"frequency_cm-1": 94, "symmetry": "Ag", "relative_intensity": null, "raman_active": true, "kinetic_energy": "Mo 39%, O 35%, Ag 21%"}, {"frequency_cm-1": 96, "symmetry": "Bg", "relative_intensity": null, "raman_active": true, "kinetic_energy": "O 57%, Mo 32%"}, {"frequency_cm-1": 96, "symmetry": "Au (∥ b)", "relative_intensity": 0, "raman_active": false, "kinetic_energy": "O 44%, Mo 38%"}, {"frequency_cm-1": 104, "symmetry": "Au (∥ b)", "relative_intensity": 0, "raman_active": false, "kinetic_energy": "O 57%, Mo 29%"}, {"frequency_cm-1": 107, "symmetry": "Bu (⊥ b)", "relative_intensity": 0, "raman_active": false, "kinetic_energy": "Mo 50%, O 43%"}, {"frequency_cm-1": 111, "symmetry": "Ag", "relative_intensity": null, "raman_active": true, "kinetic_energy": "Mo 54%, O 33%"}, {"frequency_cm-1": 111, "symmetry": "Bg", "relative_intensity": null, "raman_active": true, "kinetic_energy": "O 68%, Mo 20%"}, {"frequency_cm-1": 118, "symmetry": "Bg", "relative_intensity": null, "raman_active": true, "kinetic_energy": "O 83%"}, {"frequency_cm-1": 118, "symmetry": "Ag", "relative_intensity": null, "raman_active": true, "kinetic_energy": "Mo 62%, O 31%"}, {"frequency_cm-1": 131, "symmetry": "Au (∥ b)", "relative_intensity": 0, "raman_active": false, "kinetic_energy": "O 95%"}, {"frequency_cm-1": 133, "symmetry": "Ag", "relative_intensity": null, "raman_active": true, "kinetic_energy": "Mo 47%, O 45%"}, {"frequency_cm-1": 139, "symmetry": "Bu (⊥ b)", "relative_intensity": 0, "raman_active": false, "kinetic_energy": "Mo 67%, O 26%"}, {"frequency_cm-1": 158, "symmetry": "Au (∥ b)", "relative_intensity": 0, "raman_active": false, "kinetic_energy": "O 95%"}, {"frequency_cm-1": 160, "symmetry": "Bu (⊥ b)", "relative_intensity": 1, "raman_active": false, "kinetic_energy": "O 76%, P 19%"}, {"frequency_cm-1": 177, "symmetry": "Ag", "relative_intensity": null, "raman_active": true, "kinetic_energy": "O 76%, P 15%"}, {"frequency_cm-1": 183, "symmetry": "Bg", "relative_intensity": null, "raman_active": true, "kinetic_energy": "O 95%"}, {"frequency_cm-1": 186, "symmetry": "Au (∥ b)", "relative_intensity": 3, "raman_active": false, "kinetic_energy": "O 67%, Mo 30%"}, {"frequency_cm-1": 190, "symmetry": "Ag", "relative_intensity": null, "raman_active": true, "kinetic_energy": "Mo 48%, O 41%"}, {"frequency_cm-1": 194, "symmetry": "Ag", "relative_intensity": null, "raman_active": true, "kinetic_energy": "O 66%, Mo 21%"}, {"frequency_cm-1": 200, "symmetry": "Bu (⊥ b)", "relative_intensity": 2, "raman_active": false, "kinetic_energy": "O 75%, Mo 16%"}, {"frequency_cm-1": 213, "symmetry": "Bu (⊥ b)", "relative_intensity": 2, "raman_active": false, "kinetic_energy": "O 54%, Mo 44%"}, {"frequency_cm-1": 218, "symmetry": "Au (∥ b)", "relative_intensity": 2, "raman_active": false, "kinetic_energy": "O 88%"}, {"frequency_cm-1": 223, "symmetry": "Bg", "relative_intensity": null, "raman_active": true, "kinetic_energy": "O 77%, Mo 18%"}, {"frequency_cm-1": 227, "symmetry": "Ag", "relative_intensity": null, "raman_active": true, "kinetic_energy": "O 74%"}, {"frequency_cm-1": 228, "symmetry": "Bu (⊥ b)", "relative_intensity": 21, "raman_active": false, "kinetic_energy": "O 68%, Mo 28%"}, {"frequency_cm-1": 229, "symmetry": "Ag", "relative_intensity": null, "raman_active": true, "kinetic_energy": "O 72%, Mo 25%"}, {"frequency_cm-1": 235, "symmetry": "Bu (⊥ b)", "relative_intensity": 8, "raman_active": false, "kinetic_energy": "O 67%, Mo 27%"}, {"frequency_cm-1": 236, "symmetry": "Bg", "relative_intensity": null, "raman_active": true, "kinetic_energy": "O 80%, Mo 19%"}, {"frequency_cm-1": 241, "symmetry": "Au (∥ b)", "relative_intensity": 6, "raman_active": false, "kinetic_energy": "O 82%"}, {"frequency_cm-1": 243, "symmetry": "Ag", "relative_intensity": null, "raman_active": true, "kinetic_energy": "O 63%, Mo 34%"}, {"frequency_cm-1": 244, "symmetry": "Bg", "relative_intensity": null, "raman_active": true, "kinetic_energy": "O 86%"}, {"frequency_cm-1": 246, "symmetry": "Bu (⊥ b)", "relative_intensity": 5, "raman_active": false, "kinetic_energy": "O 78%, Mo 18%"}, {"frequency_cm-1": 255, "symmetry": "Au (∥ b)", "relative_intensity": 0, "raman_active": false, "kinetic_energy": "O 97%"}, {"frequency_cm-1": 258, "symmetry": "Ag", "relative_intensity": null, "raman_active": true, "kinetic_energy": "O 86%"}, {"frequency_cm-1": 266, "symmetry": "Ag", "relative_intensity": null, "raman_active": true, "kinetic_energy": "O 74%, Mo 23%"}, {"frequency_cm-1": 271, "symmetry": "Bu (⊥ b)", "relative_intensity": 2, "raman_active": false, "kinetic_energy": "O 61%, Mo 35%"}, {"frequency_cm-1": 272, "symmetry": "Ag", "relative_intensity": null, "raman_active": true, "kinetic_energy": "O 72%, Mo 21%"}, {"frequency_cm-1": 278, "symmetry": "Bu (⊥ b)", "relative_intensity": 3, "raman_active": false, "kinetic_energy": "O 69%, Mo 23%"}, {"frequency_cm-1": 279, "symmetry": "Bg", "relative_intensity": null, "raman_active": true, "kinetic_energy": "O 87%"}, {"frequency_cm-1": 280, "symmetry": "Au (∥ b)", "relative_intensity": 12, "raman_active": false, "kinetic_energy": "O 86%"}, {"frequency_cm-1": 288, "symmetry": "Au (∥ b)", "relative_intensity": 10, "raman_active": false, "kinetic_energy": "O 87%"}, {"frequency_cm-1": 291, "symmetry": "Bu (⊥ b)", "relative_intensity": 3, "raman_active": false, "kinetic_energy": "O 71%, Mo 15%"}, {"frequency_cm-1": 298, "symmetry": "Bg", "relative_intensity": null, "raman_active": true, "kinetic_energy": "O 92%"}, {"frequency_cm-1": 301, "symmetry": "Bu (⊥ b)", "relative_intensity": 5, "raman_active": false, "kinetic_energy": "O 75%"}, {"frequency_cm-1": 305, "symmetry": "Ag", "relative_intensity": null, "raman_active": true, "kinetic_energy": "O 75%, Mo 16%"}, {"frequency_cm-1": 317, "symmetry": "Bu (⊥ b)", "relative_intensity": 11, "raman_active": false, "kinetic_energy": "O 72%, Mo 19%"}, {"frequency_cm-1": 323, "symmetry": "Ag", "relative_intensity": null, "raman_active": true, "kinetic_energy": "O 66%, Mo 21%"}, {"frequency_cm-1": 334, "symmetry": "Au (∥ b)", "relative_intensity": 5, "raman_active": false, "kinetic_energy": "O 96%"}, {"frequency_cm-1": 337, "symmetry": "Bg", "relative_intensity": null, "raman_active": true, "kinetic_energy": "O 96%"}, {"frequency_cm-1": 344, "symmetry": "Ag", "relative_intensity": null, "raman_active": true, "kinetic_energy": "O 76%, Mo 21%"}, {"frequency_cm-1": 353, "symmetry": "Bu (⊥ b)", "relative_intensity": 0, "raman_active": false, "kinetic_energy": "O 77%, Mo 21%"}, {"frequency_cm-1": 355, "symmetry": "Au (∥ b)", "relative_intensity": 14, "raman_active": false, "kinetic_energy": "O 93%"}, {"frequency_cm-1": 369, "symmetry": "Bg", "relative_intensity": null, "raman_active": true, "kinetic_energy": "O 92%"}, {"frequency_cm-1": 376, "symmetry": "Au (∥ b)", "relative_intensity": 2, "raman_active": false, "kinetic_energy": "O 89%"}, {"frequency_cm-1": 390, "symmetry": "Bu (⊥ b)", "relative_intensity": 1, "raman_active": false, "kinetic_energy": "O 71%, Mo 27%"}, {"frequency_cm-1": 396, "symmetry": "Bg", "relative_intensity": null, "raman_active": true, "kinetic_energy": "O 83%, Mo 16%"}, {"frequency_cm-1": 396, "symmetry": "Au (∥ b)", "relative_intensity": 0, "raman_active": false, "kinetic_energy": "O 95%"}, {"frequency_cm-1": 403, "symmetry": "Bg", "relative_intensity": null, "raman_active": true, "kinetic_energy": "O 91%"}, {"frequency_cm-1": 403, "symmetry": "Ag", "relative_intensity": null, "raman_active": true, "kinetic_energy": "O 69%, Mo 28%"}, {"frequency_cm-1": 419, "symmetry": "Au (∥ b)", "relative_intensity": 23, "raman_active": false, "kinetic_energy": "O 89%"}, {"frequency_cm-1": 423, "symmetry": "Bg", "relative_intensity": null, "raman_active": true, "kinetic_energy": "O 96%"}, {"frequency_cm-1": 454, "symmetry": "Bu (⊥ b)", "relative_intensity": 13, "raman_active": false, "kinetic_energy": "O 96%"}, {"frequency_cm-1": 461, "symmetry": "Ag", "relative_intensity": null, "raman_active": true, "kinetic_energy": "O 96%"}, {"frequency_cm-1": 473, "symmetry": "Bu (⊥ b)", "relative_intensity": 4, "raman_active": false, "kinetic_energy": "O 97%"}, {"frequency_cm-1": 484, "symmetry": "Ag", "relative_intensity": null, "raman_active": true, "kinetic_energy": "O 99%"}, {"frequency_cm-1": 527, "symmetry": "Ag", "relative_intensity": null, "raman_active": true, "kinetic_energy": "O 81%"}, {"frequency_cm-1": 530, "symmetry": "Bu (⊥ b)", "relative_intensity": 1, "raman_active": false, "kinetic_energy": "O 80%"}, {"frequency_cm-1": 539, "symmetry": "Bg", "relative_intensity": null, "raman_active": true, "kinetic_energy": "O 52%, P 38%"}, {"frequency_cm-1": 542, "symmetry": "Au (∥ b)", "relative_intensity": 0, "raman_active": false, "kinetic_energy": "O 50%, P 39%"}, {"frequency_cm-1": 545, "symmetry": "Bu (⊥ b)", "relative_intensity": 0, "raman_active": false, "kinetic_energy": "O 63%, P 30%"}, {"frequency_cm-1": 551, "symmetry": "Ag", "relative_intensity": null, "raman_active": true, "kinetic_energy": "O 63%, P 30%"}, {"frequency_cm-1": 551, "symmetry": "Au (∥ b)", "relative_intensity": 0, "raman_active": false, "kinetic_energy": "O 56%, P 36%"}, {"frequency_cm-1": 563, "symmetry": "Bg", "relative_intensity": null, "raman_active": true, "kinetic_energy": "O 58%, P 33%"}, {"frequency_cm-1": 583, "symmetry": "Ag", "relative_intensity": null, "raman_active": true, "kinetic_energy": "O 70%, P 27%"}, {"frequency_cm-1": 584, "symmetry": "Bu (⊥ b)", "relative_intensity": 8, "raman_active": false, "kinetic_energy": "O 68%, P 29%"}, {"frequency_cm-1": 626, "symmetry": "Ag", "relative_intensity": null, "raman_active": true, "kinetic_energy": "O 69%, P 28%"}, {"frequency_cm-1": 631, "symmetry": "Bu (⊥ b)", "relative_intensity": 16, "raman_active": false, "kinetic_energy": "O 68%, P 28%"}, {"frequency_cm-1": 641, "symmetry": "Bu (⊥ b)", "relative_intensity": 41, "raman_active": false, "kinetic_energy": "O 75%, P 17%"}, {"frequency_cm-1": 643, "symmetry": "Ag", "relative_intensity": null, "raman_active": true, "kinetic_energy": "O 76%, P 18%"}, {"frequency_cm-1": 647, "symmetry": "Ag", "relative_intensity": null, "raman_active": true, "kinetic_energy": "O 73%, P 18%"}, {"frequency_cm-1": 659, "symmetry": "Bu (⊥ b)", "relative_intensity": 40, "raman_active": false, "kinetic_energy": "O 72%, P 21%"}, {"frequency_cm-1": 740, "symmetry": "Ag", "relative_intensity": null, "raman_active": true, "kinetic_energy": "O 90%"}, {"frequency_cm-1": 757, "symmetry": "Bu (⊥ b)", "relative_intensity": 21, "raman_active": false, "kinetic_energy": "O 92%"}, {"frequency_cm-1": 924, "symmetry": "Au (∥ b)", "relative_intensity": 23, "raman_active": false, "kinetic_energy": "O 79%, Mo 20%"}, {"frequency_cm-1": 925, "symmetry": "Bg", "relative_intensity": null, "raman_active": true, "kinetic_energy": "O 79%, Mo 20%"}, {"frequency_cm-1": 945, "symmetry": "Ag", "relative_intensity": null, "raman_active": true, "kinetic_energy": "O 86%"}, {"frequency_cm-1": 950, "symmetry": "Bu (⊥ b)", "relative_intensity": 6, "raman_active": false, "kinetic_energy": "O 85%"}, {"frequency_cm-1": 968, "symmetry": "Bu (⊥ b)", "relative_intensity": 21, "raman_active": false, "kinetic_energy": "O 85%"}, {"frequency_cm-1": 968, "symmetry": "Au (∥ b)", "relative_intensity": 72, "raman_active": false, "kinetic_energy": "O 62%, P 38%", "motion": "stretches P–O"}, {"frequency_cm-1": 969, "symmetry": "Bg", "relative_intensity": null, "raman_active": true, "kinetic_energy": "O 62%, P 37%", "motion": "stretches P–O"}, {"frequency_cm-1": 973, "symmetry": "Ag", "relative_intensity": null, "raman_active": true, "kinetic_energy": "O 85%"}, {"frequency_cm-1": 985, "symmetry": "Bu (⊥ b)", "relative_intensity": 22, "raman_active": false, "kinetic_energy": "O 81%"}, {"frequency_cm-1": 999, "symmetry": "Ag", "relative_intensity": null, "raman_active": true, "kinetic_energy": "O 83%"}, {"frequency_cm-1": 1003, "symmetry": "Au (∥ b)", "relative_intensity": 77, "raman_active": false, "kinetic_energy": "O 60%, P 40%", "motion": "stretches P–O"}, {"frequency_cm-1": 1005, "symmetry": "Bg", "relative_intensity": null, "raman_active": true, "kinetic_energy": "O 59%, P 41%", "motion": "stretches P–O"}, {"frequency_cm-1": 1007, "symmetry": "Ag", "relative_intensity": null, "raman_active": true, "kinetic_energy": "O 72%, P 28%", "motion": "stretches P–O"}, {"frequency_cm-1": 1012, "symmetry": "Bu (⊥ b)", "relative_intensity": 100, "raman_active": false, "kinetic_energy": "O 76%, P 21%", "motion": "stretches P–O"}, {"frequency_cm-1": 1032, "symmetry": "Bu (⊥ b)", "relative_intensity": 0, "raman_active": false, "kinetic_energy": "O 88%", "motion": "stretches P–O"}, {"frequency_cm-1": 1042, "symmetry": "Ag", "relative_intensity": null, "raman_active": true, "kinetic_energy": "O 80%, P 16%", "motion": "stretches P–O"}, {"frequency_cm-1": 1062, "symmetry": "Ag", "relative_intensity": null, "raman_active": true, "kinetic_energy": "O 89%", "motion": "stretches P–O"}, {"frequency_cm-1": 1062, "symmetry": "Bu (⊥ b)", "relative_intensity": 11, "raman_active": false, "kinetic_energy": "O 83%, P 17%", "motion": "stretches P–O"}, {"frequency_cm-1": 1065, "symmetry": "Ag", "relative_intensity": null, "raman_active": true, "kinetic_energy": "O 79%, P 20%", "motion": "stretches P–O"}, {"frequency_cm-1": 1076, "symmetry": "Bu (⊥ b)", "relative_intensity": 18, "raman_active": false, "kinetic_energy": "O 82%, P 18%", "motion": "stretches P–O"}, {"frequency_cm-1": 1086, "symmetry": "Ag", "relative_intensity": null, "raman_active": true, "kinetic_energy": "O 72%, P 27%", "motion": "stretches P–O"}, {"frequency_cm-1": 1094, "symmetry": "Bu (⊥ b)", "relative_intensity": 6, "raman_active": false, "kinetic_energy": "O 71%, P 28%", "motion": "stretches P–O"}, {"frequency_cm-1": 1131, "symmetry": "Ag", "relative_intensity": null, "raman_active": true, "kinetic_energy": "O 71%, P 28%", "motion": "stretches P–O"}, {"frequency_cm-1": 1160, "symmetry": "Bu (⊥ b)", "relative_intensity": 49, "raman_active": false, "kinetic_energy": "O 69%, P 30%", "motion": "stretches P–O"}]}, "structure": {"cell": {"a": 8.147, "b": 6.404, "c": 10.541, "beta": 110.93}, "sites": [["Ag", "2e", -0.016, 0.25, 0.2333], ["Mo", "2e", 0.3292, 0.25, 0.8765], ["Mo", "2e", 0.7485, 0.25, 0.5059], ["Mo", "2e", 0.7647, 0.25, 0.8289], ["P", "2e", 0.3435, 0.25, 0.5607], ["P", "2e", 0.3775, 0.25, 0.1999], ["O", "2e", 0.2747, 0.25, 0.6782], ["O", "2e", 0.4452, 0.25, 0.0814], ["O", "2e", 0.5332, 0.25, 0.3329], ["O", "2e", 0.5443, 0.25, 0.6139], ["O", "2e", 0.5696, 0.25, 0.8836], ["O", "2e", 0.8736, 0.25, 0.7022], ["O", "2e", 0.9026, 0.25, 0.4345], ["O", "2e", 0.9369, 0.25, 0.9756], ["O", "4f", 0.2079, 0.0307, 0.8709], ["O", "4f", 0.2581, 0.06, 0.1906], ["O", "4f", 0.2693, 0.0594, 0.4706]], "relaxed_in": "r²SCAN+U (U = 2.7 eV on Mo)", "starting_structure": "a measured one from the Crystallography Open Database"}, "ground_state": {"method": "r²SCAN+U", "program": "dft", "energy_above_hull_meV_per_atom": 4, "magnetic_order": "ferromagnetic", "kind_of_order_is_decided_in_this_method": false}, "notes_on_the_results": {"notes": ["The Born charges, as means over directions and each element's atoms, are 1.49 for Ag, 5.36 for Mo, 4.57 for P and −1.91 for O. A line's dipole needn't follow from the mean Born charges, since their principal values run from 3.62 to 7.23 for Mo, from 3.48 to 5.48 for P and from −6.26 to −0.41 for O.", "The remaining notes are on the crystal's structure and ground state.", "The magnetic order is undecided, since the lowest states are too close to rank with confidence.", "The gap depends on the order: in r²SCAN+U and on the same k-points, another state, with opposed spins and no net moment, has a gap that is 0.16 eV wider."]}, "run_times": {"this_property": ["r²SCAN+U finite-difference Γ-point phonons with their ground state (40 atoms, 36 k-points, spin-polarised): 33 min on 16 vCPUs (AMD EPYC).", "r²SCAN+U single point with Berry-phase polarisation, 75 runs (40 atoms, 60 k-points, spin-polarised): 27 s to 1.8 min each on 16 vCPUs (AMD EPYC), summing to 83 min.", "HSE06 single point (40 atoms, 12 k-points, spin-polarised): 7.6 min on 16 vCPUs (AMD EPYC).", "HSE06 DFPT permittivity and Born charges with their ground state (40 atoms, 12 k-points, further k-points of its own for the field's response, spin-polarised): 11 min on 32 vCPUs (AMD EPYC).", "Together these used 39 vCPU-hours."]}}